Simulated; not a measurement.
{"formula": "C3H5KN2O5", "space_group": "Pnnm", "property": "lattice thermal conductivity", "of": {"temperature_K": 600}, "method": {"name": "the phonons' Boltzmann equation with three-phonon, four-phonon and isotope scattering, and wave-like tunnelling between branches, on forces from r²SCAN+rVV10", "program": "The DFT code, phono3py 4.13 and FourPhonon 1.3, with our own scripts for the force constants", "known_error": "In our tests near 300 K, some in PBEsol, crystals that were too anharmonic for this method or had imaginary modes came out at 0.3 to 4 times the measured value."}, "notes": ["An element's sites are numbered in the order in which the structure lists them.", "Wavevectors q are in the reciprocal axes of the conventional cell.", "The remaining notes are on the crystal's structure and ground state.", "The gap in r²SCAN+rVV10 is typically 20 to 30% too narrow, by our tests."], "caution": "Some of these results are doubtful; see the notes after them.", "structure": {"cell": {"a": 7.669, "b": 12.686, "c": 6.531}, "sites": [["K", "4e", 0, 0, 0.2439], ["C", "4g", 0.1692, 0.2474, 0], ["C", "4g", 0.3637, 0.8584, 0], ["C", "4g", 0.3712, 0.2514, 0], ["O", "4g", 0.0946, 0.3349, 0], ["O", "4g", 0.0991, 0.1584, 0], ["O", "4g", 0.2171, 0.5381, 0], ["O", "4g", 0.3048, 0.9493, 0], ["O", "4g", 0.4446, 0.3375, 0], ["N", "4g", 0.2629, 0.7731, 0], ["N", "4g", 0.4547, 0.1573, 0], ["H", "4g", 0.1111, 0.5799, 0], ["H", "4g", 0.1315, 0.785, 0], ["H", "4g", 0.1795, 0.4642, 0], ["H", "4g", 0.3165, 0.7001, 0], ["H", "4g", 0.3831, 0.0889, 0]], "relaxed_in": "r²SCAN+rVV10", "starting_structure": "a measured one from the Crystallography Open Database"}, "values": {"conductivity_W_per_m_K": null}, "ground_state": {"method": "r²SCAN+rVV10", "program": "dft", "energy_above_hull_meV_per_atom": 56, "magnetic_order": "none"}, "notes_on_the_results": {"notes": ["The conductivity isn't settled, since at 600 K the calculated widths of its phonons are on average 49.9% of their frequencies, counting none as over 100%, and we trust this perturbation theory only up to 8%. Without four-phonon scattering, whose calculated rates are unsure once they are so high, the mean width would be 8.5%. The fitted force constants give no imaginary phonon.", "The solution itself came to 1.43 W/(m K), as a mean over directions. That and the figures below may be far off, and count as no values. In our tests, crystals that were too anharmonic mostly came out at 0.4 to 0.9 times their measured conductivities, but CuI at 4 times. The force constants were fitted to the forces in 36 randomly displaced supercells, with Born charges found by perturbation theory with r²SCAN.", "By direction, the solution came to 1.67 W/(m K) along a, 2.49 along b and 0.12 along c.", "The heat capacity is 2.90 MJ/(m³ K). In displacements as large as classical thermal motion's, the cubic forces are 20% of the harmonic ones. The strongest bonds set that figure, which says little of a loosely held atom. Over all the modes, most of which carry little heat, the phonons' widths are on average 49.9% of their frequencies, and would be 8.5% without four-phonon scattering. Four-phonon collisions make 56% of the scattering of those that carry the heat.", "Half of the heat is carried by phonons below 78 cm⁻¹, and nine tenths below 346, in a spectrum that reaches 3660 and whose widest gap runs from 1774 to 3310. Half is carried by free paths of over 0.43 nm, in modes that hold 1.0% of the heat capacity. Half is carried by phonons that are faster than 2.0 km/s, and half by those that live longer than 0.21 ps. These medians follow whichever modes still carry the heat, so more scattering can raise them. Those figures are of the mean over directions. In the worst one, half of the heat is carried by modes that hold 0.18% of the heat capacity, and the carriers' velocities have a median component that way of 1.4 km/s, and their lifetimes a median of 0.34 ps. In the best, those are 0.45%, 1.8 km/s and 0.17 ps.", "By frequency, in steps of 100 cm⁻¹ from zero, the shares of the heat are 60, 19, 2, 12, 1, 1 and 1%, with 5% above 700. By branch, counted from the lowest at each wavevector, the first 6 carry 29, 5, 2, 1, 1 and 2%, and the other 186 together 60%.", "These are the 8 modes with the largest shares of the heat on this mesh of 75 wavevectors, each with its number of equivalent wavevectors, its frequency, speed and lifetime, and their joint share: branch 1 at q = (1/5, 0, 1/5), ×4, 33 cm⁻¹, 3.3 km/s, 1.1 ps, 10.6%; branch 9 at q = (1/5, 0, 0), ×2, 66 cm⁻¹, 6.7 km/s, 0.20 ps, 4.5%; branch 1 at q = (1/5, 1/3, 1/5), ×8, 35 cm⁻¹, 2.7 km/s, 0.34 ps, 4.3%; branch 1 at q = (0, 0, 1/5), ×2, 8 cm⁻¹, 1.1 km/s, 4.8 ps, 3.7%; branch 1 at q = (0, 1/3, 2/5), ×4, 35 cm⁻¹, 2.4 km/s, 0.77 ps, 3.1%; branch 1 at q = (0, 1/3, 1/5), ×4, 31 cm⁻¹, 3.1 km/s, 0.28 ps, 2.7%; branch 17 at q = (1/5, 0, 0), ×2, 93 cm⁻¹, 4.8 km/s, 0.37 ps, 2.7%; branch 2 at q = (0, 0, 1/5), ×2, 13 cm⁻¹, 1.4 km/s, 1.5 ps, 2.0%. The modes nearest Γ also stand for the longer waves that the mesh misses, so their shares, and those of the lowest frequencies, depend on the mesh. The four-phonon rates are sampled at random, so the lifetime and share of a mode that is scattered mostly that way can be far off.", "It would be 19% higher without four-phonon scattering, the same with one isotope of each element, and the same by relaxation times, which treat every collision as resisting the flow. Tunnelling between modes gives 96% of it, or 1.4 W/(m K), which is left out of the shares of the heat above. In grains of 100 nm, whose walls scatter every phonon, it is 1.43 W/(m K), or 100% as much. That includes 1.4 W/(m K) of tunnelling, which was calculated again with the walls' scattering added to the modes' widths. Of the heat in those grains, tunnelling aside, half is carried below 79 cm⁻¹ and nine tenths below 346, and the lowest three branches carry 35%. With tunnelling, the conductivity within such a grain is 1.67 W/(m K) along a, 2.49 along b and 0.12 along c. Tunnelling isn't calculated again for the mean values without four-phonon scattering and with one isotope of each element, but is held at 1.4 W/(m K).", "By the fitted force constants, the lowest optical mode at Γ is 21 cm⁻¹, moving the atoms mostly along c, with 58% of its kinetic energy on O (14% on O4 and 14% on O3), 22% on K and 10% on N; and the lowest mode of the waves that double the cell, at q = (0, 1/2, 0), is 14 cm⁻¹, moving the atoms mostly along c, with 49% of its kinetic energy on O (11% on O1 and 11% on O3), 21% on K, 14% on C and 13% on N. Under 40 cm⁻¹ the fit can be off by tens of cm⁻¹, and can hide a weak instability. A mode can be low because its atoms are heavy, so these shares needn't show which atom is held most loosely.", "At 600 K its phonons are strongly damped. Heat then also shifts their frequencies, which is left out, and can change the value by a third or more. The widths and the four-phonon share may be too high, and the conductivity too low, since the crystal has stiff bonds, with phonons up to 3660 cm⁻¹, and where such bonds swing, as in a molecular ion, this method can overstate four-phonon scattering. Hydrogen's zero-point motion is large, and its effect on the force constants is left out. In our test, r²SCAN gave LiH 1.5 times its measured conductivity, and NaH 3 times a pressed pellet's.", "In its harmonic spectrum, by frozen waves, a mode at Γ or on the zone's boundary is too soft, beside the calculation's noise, to be sure of its frequency or that it's real.", "The remaining notes are on the crystal's structure and ground state.", "Its volume ends 7% smaller than in the measured structure from which it began."]}, "run_times": {"this_property": ["Drawing of randomly displaced supercells: 12 s on 4 vCPUs (Intel Xeon).", "r²SCAN+rVV10 single point, 40 runs: from 13 s (320 atoms, 1 k-point) to 97 s (320 atoms, 6 k-points) on 16 vCPUs, summing to 20 min.", "r²SCAN DFPT permittivity and Born charges with their ground state (64 atoms, 18 k-points, further k-points of its own for the field's response): 26 s on 16 vCPUs (AMD EPYC).", "phono3py and FourPhonon, phonon Boltzmann transport with three-phonon scattering and randomly sampled four-phonon processes, after a fit of force constants to given forces (64 atoms, 75 three-phonon q-points): 19 min on 16 vCPUs (Intel Xeon).", "Together these used 10 vCPU-hours."]}}